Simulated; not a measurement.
{"what": "Modifying a surface, as before an etch: O replaced by 2 Cl, on bare wurtzite ZnO(10-10)", "coverage": "8 exchanges in the cell, which is 6.0 per nm², or 1 for each (1×1) cell of the unreconstructed face", "series": "The coverage changes, through 1, 2, 4, 6 and 8 in the cell.", "method": "Plane-wave PAW DFT in our DFT code, with a smooth cutoff centred on 570 eV, a Γ-centred 2×2 mesh, a dipole correction, and Gaussian smearing of 0.02 eV, extrapolated to zero. Slabs and gases were relaxed in r²SCAN+rVV10. RPBE, rev-vdW-DF2 and HSE06 are single points on the r²SCAN+rVV10 structures and lattice, and of those only rev-vdW-DF2 has dispersion. The cell keeps the untreated lattice, so a modified layer can be strained. Energies have no zero-point, thermal or spin–orbit terms, and none is a barrier. Each slab's energy had a search for lower electronic states, spin-polarised ones included (a lighter one in HSE06). Each gas is the lowest of a few shapes, in each functional's own lowest spin, which needn't be the measured ground state.", "starting_surface": "Zn₆₄O₆₄, over 134.1 Å². The slab was cut from the bulk crystal, with 4 bilayers, of which the lowest 2 are held. Its back is bare and relaxed.", "search": "Basin hopping with short anneals, on the learned potentials PET-MAD-XS and PET-MAD-S (1.6), which have no spin, tried 34,261 structures, with the added atoms on the surface, in its bonds and beneath it. From the lowest, 200 more were tried on another learned potential. The lowest structures at a lower coverage (repeated at other sites) and with other added elements were also tried here, first on a learned potential. The surface's own atoms could move, but none was added or lost beyond the exchange, which fixes only the net composition. A structure didn't count if a molecule had come off, if two like added atoms had bonded, if one lay among the held atoms, or if it stood over 6 Å above the starting top. DFT calculated 20 of them and relaxed 10, with PET-MAD-S choosing the optimiser's steps. The lowest in this cell needn't be the real surface's form, nor one that it can reach.", "known_errors": "This surface's values haven't been checked against measurements. On elemental metals, r²SCAN+rVV10 overbound 14 measured adatoms by a mean 12% of their bonds (0.41 eV), and RPBE erred by 5%. Against nine measured enthalpies of reactions among main-group gases, the bare electronic energies were off by a mean 2% (0.16 eV) in r²SCAN+rVV10, 8% in RPBE, 5% in rev-vdW-DF2 and 2% in HSE06. Against four of tungsten's fluorides, which also lack spin–orbit coupling, r²SCAN+rVV10 overbound by a mean 7% (0.9 eV). Removal energies haven't been checked against measurements, and aren't etch rates. They can jump by several eV between coverages, with how well the hole heals. Of about 1,600 whose remaining atoms another calculation also reached, a fifth were over 10% lower with the rest in its lowest known form. RPBE's removal energies can be far below the others'. In one test each on Si, TiN and HfO₂, relaxing the slabs in RPBE at its own volume raised them by 1, 5 and 19% (up to 0.65 eV), which closed under a fifth of that difference. A second search, twice as hard and from another seed, ended over 0.05 eV a cell above or below the first in 3 of 78 plain overlayers, and in 33 of 76 rebuilt layers. Those 33 differed by a median 3% of the mean reaction energy (0.04 eV), and four by over 10%. On the same structures and one k-point, VASP differed from our DFT code by a mean 0.7% in both 173 reaction energies (0.01 eV) and 100 removal energies (0.03 eV). Lower structures can still have been missed. A rebuilt layer's shift of levels depends on the structure that its search ended in, which all the methods share. In 76 such layers a second search moved it by a mean 22% (0.24 eV) in r²SCAN+rVV10, and by up to 2 eV, with a change of sign. It moved 78 plain overlayers' shifts by a mean 4%, and seven of those by 0.05 to 0.5 eV.", "lowest_structure_in_r²SCAN+rVV10": "Back bonds broken in the cell, besides those of the atoms that were exchanged: 0. Added atoms that lie beneath a neighbour: 0. Atoms other than H, N, O, S and halogens that lie over 1.2 Å from the starting places that they best match: 4 Zn (up to 4.0 Å; 4 lifted by over 1.5 Å, and at most 2.3). New bonds among the surface's own atoms: 4 Zn–O.", "reaction_energies_eV (negative is downhill)": [{"reaction": "O(surface) + 2 HCl(g) → 2 Cl(surface) + H₂O(g)", "mean_from_the_starting_surface": {"r²SCAN+rVV10": -2.35, "RPBE": -1.64, "rev-vdW-DF2": -2.11, "HSE06": -2.11}, "methods_on_its_sign": "they agree", "mean_from_6_to_8_in_the_cell": {"r²SCAN+rVV10": -2.26, "RPBE": -1.31, "rev-vdW-DF2": -2.0, "HSE06": -1.92}}, {"reaction": "O(surface) + Cl₂(g) → 2 Cl(surface) + 1/2 O₂(g)", "mean_from_the_starting_surface": {"r²SCAN+rVV10": -1.78, "RPBE": -1.09, "rev-vdW-DF2": -1.41, "HSE06": -1.46}, "methods_on_its_sign": "they agree"}], "taking_off_an_atom": {"about": "The energy to take one atom of the surface into the gas, alone or with ligands from within 5 Å. PET-MAD-S ranked up to 12 unlike atoms that have enough within that reach, mostly with only their own and the nearest others, and DFT relaxed what the easiest of those left behind. That had no further search, so each value is an upper bound on its reaction's energy in this cell. A lone atom was taken from a modified site. Bonds and moves are net changes, since a like atom can drop into the hole. Only these products were tried.", "from_this_surface": [{"leaves_as": "ZnCl₂(g)", "its_unpaired_electrons_in_r²SCAN+rVV10": 0, "energy_eV": {"r²SCAN+rVV10": 2.76, "RPBE": 1.11, "rev-vdW-DF2": 2.29, "HSE06": 1.92}, "methods_on_the_sign": "they agree", "bonds_cut": {"Zn–O": 1, "Zn–Cl": 3}, "net_bonds_gained_by_the_rest": {"Zn–Cl": 2}, "its_ligands": "It had 2 of its 2 ligands already.", "atoms_tried": 3, "largest_move_of_the_rest_Å": 0.59}]}, "the_modified_layer": {"about": "All in r²SCAN+rVV10, as means over each group. For the surface's own atoms, two numbers are the values before and after the modification. Bonds are judged by distance. A back bond joins two of the starting surface's atoms, other than H and terminal groups, and counts as broken once it's 25% longer or another atom has gone into it. ICOHP (more negative for a stronger covalent bond, and not a bond energy) and the bond order ICOBI come from our DFT code's own, still provisional projection, and compare only between bonds of the same elements. Bader's charges are left out where their basins are in doubt. Löwdin's depend on the projection, and show only trends.", "added_atoms": [{"atoms": "16 Cl, bonded to 2 Zn", "height_over_those_Å": 1.18, "Bader_charge_e": -0.6, "Löwdin_charge_e": -0.57, "Cl–Zn": {"length_Å": 2.293, "range_Å": [2.23, 2.38], "ICOHP_eV": -1.78, "ICOBI": 0.26}}], "lowest_and_highest_added_atom_over_the_starting_top_Å": [-0.76, 3.26], "mean_distance_to_the_nearest_like_added_atom_Å": {"Cl": 3.29}, "the_surface's_atoms": [{"atoms": "12 Zn, bonded to 1 Cl of the added atoms", "rise_Å": 0.16, "Bader_charge_e": [1.27, 1.27], "change_of_Löwdin_charge_e": -0.02, "back_bonds_an_atom": {"before": 3.7, "kept": 3.0, "lost_in_the_exchange": 0.7}, "kept_back_bonds": {"to": "O", "length_Å": [1.932, 1.972], "ICOHP_eV": [-2.23, -1.99], "ICOBI": [0.288, 0.25]}}, {"atoms": "4 Zn, bonded to 2 Cl of the added atoms", "rise_Å": -0.11, "Bader_charge_e": [1.29, 1.22], "change_of_Löwdin_charge_e": -0.07, "back_bonds_an_atom": {"before": 4.0, "kept": 2.0, "lost_in_the_exchange": 2.0}, "kept_back_bonds": {"to": "O", "length_Å": [2.009, 1.953], "ICOHP_eV": [-1.75, -2.07], "ICOBI": [0.209, 0.264]}}, {"atoms": "4 lifted Zn, bonded to 3 Cl of the added atoms", "rise_Å": 2.34, "Bader_charge_e": [1.24, 1.22], "change_of_Löwdin_charge_e": -0.05, "back_bonds_an_atom": {"before": 3.0, "kept": 0.0, "lost_in_the_exchange": 3.0, "new": {"O": 1.0}}}], "broken_back_bonds_in_the_cell": 0}, "levels_eV": {"about": "The edges are the highest filled and lowest empty levels on the mesh, from the vacuum over the top face. The whole slab's are often states of its untreated back, so the upper half's take only levels with a third or more of their weight above about the starting slab's middle, and can jump by 1 eV or more as a level crosses that share. They are a thin slab's, which may be surface states, and aren't the bulk's ionisation energy or electron affinity.", "edges": {"r²SCAN+rVV10": {"before": {"whole_slab": [-5.91, -4.65], "upper_half": [-5.91, -4.65]}, "after": {"whole_slab": [-7.25, -5.82], "upper_half": [-7.51, -4.65]}}, "HSE06": {"before": {"whole_slab": [-6.7, -4.17], "upper_half": [-6.7, -4.17]}, "after": {"whole_slab": [-8.19, -5.48], "upper_half": [-8.23, -4.3]}}}, "rise_of_the_vacuum_level_over_the_held_atoms'_potential": {"r²SCAN+rVV10": 1.32, "RPBE": 1.33, "rev-vdW-DF2": 1.18, "HSE06": 1.46}}, "other_structures": {"others_that_r²SCAN+rVV10_relaxed_to_within_0.01_to_0.2_eV_a_cell": 3, "some_with_other_sites_or_bonds (which needn't be the next lowest)": [{"r²SCAN+rVV10_energy_above_this_one_eV_a_cell": 0.77, "added_atoms": "14 Cl bonded to 2 Zn; 1 Cl bonded to 3 Zn; 1 Cl bonded to 3 Zn, with at least one of those over 0.6 Å above it. Broken bonds of the surface's own: 3. New ones: 5."}]}, "structure": {"about": "Relaxed in r²SCAN+rVV10, in Cartesian Å, and without its 64 deepest atoms.", "cell": [[12.903, 0.0, 0.0], [0.0, 10.392, 0.0], [0.0, 0.0, 29.0]], "added": ["Cl 6.45 5.43 14.58", "Cl 12.90 5.44 14.58", "Cl 3.23 3.03 13.89", "Cl 9.68 3.04 13.89", "Cl 3.22 6.46 13.73", "Cl 9.68 6.46 13.73", "Cl 0.00 2.24 13.25", "Cl 6.45 2.24 13.25", "Cl 8.07 9.90 11.93", "Cl 1.62 9.91 11.93", "Cl 11.29 9.91 11.93", "Cl 4.84 9.91 11.93", "Cl 0.01 7.19 10.68", "Cl 6.46 7.19 10.68", "Cl 3.23 7.21 10.56", "Cl 9.68 7.21 10.56"], "others": ["Zn 1.72 4.76 13.32", "Zn 4.73 4.77 13.32", "Zn 11.18 4.77 13.32", "Zn 8.17 4.77 13.31", "Zn 4.91 2.34 11.45", "Zn 8.00 2.34 11.44", "Zn 11.36 2.34 11.44", "Zn 1.55 2.34 11.44", "O 4.84 4.34 11.41", "O 1.61 4.34 11.41", "O 11.29 4.34 11.41", "O 8.06 4.34 11.41", "Zn 3.23 4.93 10.51", "Zn 9.68 4.93 10.50", "Zn 0.00 4.92 10.50", "Zn 6.45 4.92 10.50", "O 9.68 1.90 10.46", "O 3.23 1.90 10.46", "Zn 9.68 10.31 10.40", "Zn 3.23 10.31 10.40", "Zn 0.00 10.29 10.38", "Zn 6.46 10.29 10.38", "O 6.45 1.85 10.26", "O 0.00 1.85 10.25", "Zn 9.68 2.52 8.58", "Zn 3.23 2.52 8.58", "O 3.23 4.50 8.58", "O 9.68 4.50 8.58", "O 0.00 4.53 8.57", "O 6.45 4.53 8.56", "O 9.68 9.76 8.55", "O 3.23 9.75 8.55", "O 0.00 9.70 8.54", "O 6.45 9.70 8.54", "Zn 6.45 7.72 8.47", "Zn 0.00 7.72 8.47", "Zn 6.45 2.56 8.47", "Zn 0.00 2.56 8.46", "Zn 3.23 7.77 8.40", "Zn 9.68 7.78 8.40", "Zn 1.62 5.14 7.65", "Zn 8.08 5.14 7.65", "Zn 11.28 5.14 7.65", "Zn 4.83 5.14 7.65", "Zn 4.85 10.38 7.62", "Zn 11.30 10.38 7.62", "Zn 1.60 10.38 7.62", "Zn 8.05 10.38 7.62", "O 1.64 1.94 7.56", "O 8.09 1.94 7.56", "O 11.27 1.94 7.56", "O 4.82 1.94 7.56", "O 4.85 7.12 7.54", "O 1.61 7.12 7.54", "O 11.30 7.12 7.54", "O 8.06 7.12 7.54"]}, "run_times": ["r²SCAN+rVV10 relaxation of the starting surface in our DFT code, with other functionals' single points (128 atoms): 846 s on 16 vCPUs (AMD EPYC).", "r²SCAN+rVV10 relaxations of a gas in our DFT code, with other functionals' single points, 5 runs (2 to 3 atoms): 93 to 800 s each on 8 vCPUs (AMD EPYC).", "relaxations with the treatment undone, on the learned potential PET-MAD-S (1.6): 95 s on 16 vCPUs (AMD EPYC 9755).", "HSE06 single points in our DFT code, from r²SCAN+rVV10's states (128 atoms): 46 s on one H200.", "basin hopping on the learned potentials PET-MAD-XS and PET-MAD-S (1.6), 2 runs (136 atoms): 3,918 to 4,224 s each on 16 vCPUs (AMD EPYC).", "random changes to structures, with no calculation: 8 s on 4 vCPUs (Intel Xeon).", "relaxations with a learned potential, and not DFT, 4 runs (136 atoms): 1 to 31 s each on one shared H100.", "r²SCAN+rVV10 relaxations of a coverage's candidates in our DFT code, with other functionals' single points (136 atoms): 8,004 s on 16 vCPUs (Intel Xeon).", "r²SCAN+rVV10 relaxations of the surfaces that products leave behind, in our DFT code, with other functionals' single points (133 atoms): 1,452 s on 16 vCPUs (AMD EPYC 9755).", "HSE06 single points in our DFT code, from r²SCAN+rVV10's states (136 atoms): 2,811 s on 32 vCPUs (AMD EPYC)."]}